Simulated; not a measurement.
{"property": "XPS core-level shifts at a defect", "host": "rutile SnO₂", "formula": "SnO2", "space_group": "P4_2/mnm", "defect": "Rh on a site of Sn", "symbol": "Rh_Sn(-1)", "charge": -1, "series": ["Core-level shifts of the host's atoms around a guest on a site of Sn in rutile SnO₂"], "method": "Every value is calculated by DFT, and not measured, in the plane-wave PAW program VASP 6.6.1. The cell has 120 sites, on a lattice from r²SCAN in our DFT code, with one mean-value k-point, a cutoff of 410 eV and the PAW files O, Rh_pv and Sn_d. The start is the lowest state of this charge in an earlier search of many sites, shapes and spins, in r²SCAN and HSE06. Its relaxation is in the meta-GGA r²SCAN, as a closed shell. That state's bonds, charges and core levels are used to choose at most three atoms, within 5.5 Å of the defect. On that structure, r²SCAN, the screened hybrid HSE06 and the GGA PBEsol give each one's binding energy as the difference of two total energies (ΔSCF), without and with a whole core hole. Its electron leaves the cell, the valence electrons relax, and the atoms and the other core electrons are held. The hole has no spin, and there is no spin–orbit coupling. Such an energy holds a constant of the PAW file, so only its shift is given, from a reference in the same supercell. Our own code aligns each cell with the perfect one by its far atoms' core levels, and takes out the potential of a charged defect's images, as Kumagai and Oba's point charges (Phys. Rev. B 89, 195205) in the crystal's calculated static permittivity. Bader charges are from critic2, with the smooth valence density summed in the whole density's basins, so they can differ from all-electron ones. The warm-ups start from neutral atoms' density, which in a charged cell draws a harmless warning from VASP's mixer (BRMIX).", "definitions": "A positive shift is to a higher binding energy. It's that between two peaks of one sample, with one Fermi level, in the limit of few defects. A defect that moves the Fermi level also moves all the peaks together, which isn't counted. A charged defect's own potential is counted, with no screening by free carriers or by a nearby defect of the other sign. The initial-state part is from the Kohn–Sham core level in the ground state, and the screening part is the rest, which is negative where the electrons screen the hole better than at the reference. The final state is the one that an SCF with a closed shell reached, and there are no satellites, widths or intensities. Few atoms lie beside a dilute defect, so a shift doesn't show that its peak could be seen. A small v is a vacancy.", "lab_check": "This method missed its lab check, whose mark was a mean miss of 25%. On 36 shifts of a host's atom with one or two known bonds changed, r²SCAN's mean miss was 0.63 eV, or 56% of the measured shifts' mean size (59% in HSE06 and 52% in PBEsol). Of the 34 that were measured at 0.3 eV or more, it gave 33 the right sign and 1 almost no shift, but it gave the smaller shift of Si–H in silicon the wrong sign. All are lines of O, C, Si, Ge or As, so no metal's line was checked, and none was measured at a lone defect in a bulk crystal. They are of the same bond at a surface, at an interface or in a film, where its strain, screening and charge differ. Our shift was too large in 13 of the 14 where our defect was charged (mostly O–H), and too small in 15 of the 22 where it was neutral. On 6 shifts between two forms of a guest, mostly in heavily doped or implanted samples, r²SCAN's mean miss was 2.55 eV (89%), with every sign right. Most of that miss is from two shifts in SiO₂ between forms of opposite charge, which it made about 2.5 times too large.", "known_error": "In our tests in r²SCAN, a cell about twice as large moved 35 shifts at 16 charged defects by a mean 0.02 eV (1.5% of their mean size) and at most 0.08, and 12 shifts at 6 neutral ones by a mean 0.04 eV (6%) and at most 0.15, at a deep defect in silicon. A cutoff of 600 eV with harder PAW files for the light elements moved 20 shifts by a mean 0.01 eV (0.7%). Like atoms' core levels in the perfect cells differ by up to 0.04 eV, and mostly by under 0.01, so a shift of under 0.1 eV means little. Searching 47 defects again, with three times the random moves, found a state that was over 0.1 eV lower at 5 of their 154 stable charges (3%), all in oxides.", "notes": ["Rh's own line isn't given, as this defect is the reference for Rh's other forms in this crystal."], "lines": [{"line": "O 1s", "atom": "O6", "which": "the O whose bonds the defect changes most, or one of several such, which is on or near a site of its own, 2.1 Å from the nearest part of the defect", "neighbours_in_r²SCAN": "2 Sn at 2.03 to 2.04 Å and 1 Rh at 2.05 Å", "Bader_charge_in_r²SCAN_e": -1.19, "against": "the line of O in the perfect crystal", "shift_eV": {"r²SCAN": -0.74, "HSE06": -0.73, "PBEsol": -0.63}, "agreement_between_methods": "The three methods agree on the sign. They span 0.11 eV, or 16% of their mean size.", "parts_in_r²SCAN_eV": {"initial_state": -0.55, "screening": -0.19}, "alignment_and_images_included_in_r²SCAN_eV": -0.38, "reference_sites_in_r²SCAN": [{"neighbours": "3 Sn at 2.06 to 2.07 Å", "Bader_charge_e": -1.29}]}, {"line": "Sn 3d", "atom": "Sn8", "which": "of the Sn at and around the defect, the one with the largest initial-state shift, which is on or near a site of its own, 3.2 Å from the nearest part of the defect", "neighbours_in_r²SCAN": "6 O at 2.04 to 2.09 Å", "Bader_charge_in_r²SCAN_e": 2.56, "against": "the line of Sn in the perfect crystal", "shift_eV": {"r²SCAN": -0.57, "HSE06": -0.55, "PBEsol": -0.56}, "agreement_between_methods": "The three methods agree on the sign. They span 0.02 eV, or 4% of their mean size.", "parts_in_r²SCAN_eV": {"initial_state": -0.51, "screening": -0.06}, "alignment_and_images_included_in_r²SCAN_eV": -0.36, "reference_sites_in_r²SCAN": [{"neighbours": "6 O at 2.06 to 2.07 Å", "Bader_charge_e": 2.58}]}], "structure_in_r²SCAN": {"shape": "One Rh lies on a 6-fold site of Sn, with 6 O at 2.04 to 2.05 Å.", "largest_force_eV_per_Å": 0.01, "nearest_and_most_shifted_atoms": {"columns": "atom, x, y and z (Å from the defect's middle), Bader charge (e), and initial-state shift (eV; O 1s and Sn 3d) from its own site in the perfect crystal, or for one of the defect's own atoms from its reference", "rows": ["Rh1 0.000 0.000 0.000 +1.44 –", "O2 -1.445 -1.441 0.000 -1.18 -0.51", "O3 1.446 1.442 0.000 -1.18 -0.51", "O4 -0.914 0.916 -1.592 -1.19 -0.55", "O5 0.913 -0.917 -1.592 -1.19 -0.55", "O6 -0.913 0.917 1.592 -1.19 -0.55", "O7 0.914 -0.916 1.592 -1.19 -0.55", "Sn8 0.000 0.000 -3.171 +2.56 -0.51", "Sn9 0.000 0.000 3.171 +2.56 -0.51", "O10 -3.322 1.469 0.000 -1.29 -0.34", "O11 -1.464 3.324 0.000 -1.29 -0.33", "O12 3.322 -1.469 0.000 -1.29 -0.34", "O13 1.465 -3.324 0.000 -1.29 -0.33", "Sn14 -2.354 -2.346 1.589 +2.56 -0.36", "Sn15 -2.354 -2.346 -1.589 +2.56 -0.36", "Sn16 2.355 2.346 1.589 +2.56 -0.36"]}, "primitive_cell_Å": ["0.0000 0.0000 3.2007", "4.7596 0.0000 0.0000", "0.0000 4.7596 0.0000"], "supercell_matrix": [[-2, 2, -1], [2, -1, -2], [-2, -2, 1]], "nearest_image_Å": 12.4}, "run_times": ["r²SCAN relaxation in VASP, with core levels and a triplet's single point (120 atoms): 439 s on 16 vCPUs (AMD EPYC).", "r²SCAN relaxation of the perfect cell in VASP, with core levels (120 atoms): 275 s on 16 vCPUs (AMD EPYC).", "r²SCAN single point in VASP, and its Bader charges in critic2, 2 runs (120 atoms): 169 to 319 s each on 16 vCPUs (AMD EPYC).", "r²SCAN single points without a core hole and with each, in VASP, from a semilocal warm-up, 3 runs (120 atoms): 376 to 511 s each on 16 vCPUs (AMD EPYC).", "HSE06 single point without a core hole, in VASP, from a semilocal warm-up, 2 runs (120 atoms): 652 to 693 s each on 16 vCPUs (AMD EPYC).", "HSE06 single point with a core hole, in VASP, from a semilocal warm-up, 4 runs (120 atoms): 710 to 1,626 s each on 16 vCPUs (AMD EPYC, Intel Xeon).", "PBEsol single points without a core hole and with each, in VASP, from a semilocal warm-up, 3 runs (120 atoms): 220 to 374 s each on 16 vCPUs (AMD EPYC, Intel Xeon).", "PBEsol single point without a core hole, in VASP, from a semilocal warm-up (120 atoms): 95 s on 16 vCPUs (Intel Xeon)."]}